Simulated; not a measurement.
{"formula": "Hf2ZrNi4Sb4", "space_group": "I-42m", "property": "elastic stiffness", "method": {"name": "r²SCAN, from the stresses under strains of about 1% with the atoms relaxed, at 0 K", "program": "dft", "known_error": "In our tests of r²SCAN on semiconductors and insulators without moments, the bulk modulus was typically 6% from the measured one (167 crystals), and the shear modulus 4%, mostly too high (57)."}, "notes": ["The constants are the independent ones, in Voigt's notation, with x along a and y in the plane of a and b.", "The first three moduli are a polycrystal's, as Hill's means of Reuss's and Voigt's bounds, and they give the sound speeds and the Debye temperature. The hydrostatic bulk modulus is a single crystal's, in the limit of zero pressure. The minimum conductivity is Cahill's estimate of what vibrations alone would carry in the same solid fully disordered, at high temperature, and isn't the crystal's.", "An elastically stable crystal can still have unstable vibrations.", "The values leave out spin–orbit coupling."], "caution": "The crystal's structure or ground state is in some doubt; see the notes after the results.", "values": {"bulk_modulus_GPa": 120, "shear_modulus_GPa": 70.8, "young_modulus_GPa": 178, "poisson_ratio": 0.25, "elastically_stable": true, "elastic_constants_GPa": {"C11": 224, "C12": 71.4, "C13": 69.2, "C33": 216, "C44": 66.1, "C66": 70.9}, "density_g_per_cm3": 8.88, "hydrostatic_bulk_modulus_GPa": 120, "bulk_modulus_bounds_GPa": [120, 120], "shear_modulus_bounds_GPa": [70.7, 71.0], "universal_anisotropy_index": 0.02, "bulk_over_shear_modulus": 1.7, "young_moduli_along_x_y_z_GPa": [190, 190, 184], "linear_compressibilities_along_x_y_z_per_TPa": [2.7, 2.7, 2.89], "longitudinal_sound_speed_km_per_s": 4.92, "transverse_sound_speed_km_per_s": 2.82, "mean_sound_speed_km_per_s": 3.14, "debye_temperature_K": 345, "minimum_lattice_thermal_conductivity_W_per_m_K": 0.8}, "structure": {"cell": {"a": 6.053, "c": 11.943}, "sites": [["Hf", "4d", 0, 0.5, 0.25], ["Zr", "2a", 0, 0, 0], ["Ni", "8i", 0.2399, 0.2399, 0.1298], ["Sb", "4c", 0, 0.5, 0], ["Sb", "4e", 0, 0, 0.2631]], "relaxed_in": "r²SCAN", "starting_structure": "a calculated one from the Open Quantum Materials Database"}, "ground_state": {"method": "r²SCAN", "program": "dft", "energy_above_hull_meV_per_atom": 0, "magnetic_order": "none"}, "notes_on_the_results": {"notes": ["The remaining notes are on the crystal's structure and ground state.", "Without spin–orbit coupling, a narrow gap in r²SCAN of a compound of Sb, Te, Hg or Tl can be too wide as well as too narrow."]}, "run_times": {"this_property": ["r²SCAN relaxation in a fixed cell for the elastic constants, 5 runs (11 atoms, 245 k-points): from 13 s (1 step) to 56 s (4 steps) on 16 vCPUs (AMD EPYC), summing to 3.2 min."]}}